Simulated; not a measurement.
{"formula": "Rb2MgU2Se6", "space_group": "C2/m", "property": "Bader charges", "method": {"name": "r²SCAN+rVV10, with Bader's analysis of the density", "program": "our DFT code", "known_error": "In our tests on over 100 crystals, our DFT code's and VASP's mean charges of an element differed by 0.01 e in the median, and by about 0.3 e at most, in perchlorates, where our DFT code's match a calculation with all the electrons."}, "notes": ["A Bader charge is not an oxidation state: in a salt it's usually smaller, and in an alloy it also counts how the atoms share the space.", "Our own script averages the atoms' charges, and gives any maximum of the density on a bond between two like atoms of a non-metal or metalloid to those atoms.", "Electrons between the atoms, as in an electride, count as an atom's unless the density has a maximum there.", "The values leave out spin–orbit coupling.", "The remaining notes are on the crystal's structure and ground state.", "A partly filled 5f shell has several states in r²SCAN, and a calculation can end in one that is up to 0.1 eV per atom above the lowest, with another gap and another ranking of the magnetic orders.", "The ground state's moments on uranium are the spins alone, without the orbital moments that spin–orbit coupling brings. The real moments on uranium, and their order, may be quite different, or they may vanish.", "r²SCAN puts the filled 5f levels of uranium too high and the empty ones too low, which can close a gap, and then makes its magnetic order unreliable.", "The ground state's two gaps alone don't show whether spin–orbit coupling has inverted the bands.", "r²SCAN+rVV10 can give a metal moments that are too large, or that the real one lacks, and can choose the wrong order."], "caution": "The crystal's structure or ground state is in some doubt; see the notes after the results.", "values": {"mean_charges_e": {"Rb": 0.81, "Mg": 1.69, "U": 1.97, "Se": -1.21}, "mean_basin_volumes_Å3": {"Rb": 29.2, "Mg": 6.5, "U": 20.7, "Se": 38.5}}, "structure": {"cell": {"a": 7.113, "b": 12.3, "c": 8.396, "beta": 106.25}, "sites": [["Rb", "4g", 0, 0.165, 0], ["Mg", "2c", 0, 0, 0.5], ["U", "4h", 0, 0.3336, 0.5], ["Se", "4i", 0.267, 0, 0.3101], ["Se", "8j", 0.2299, 0.1663, 0.6926]], "relaxed_in": "r²SCAN+rVV10", "starting_structure": "a calculated one from the Alexandria database"}, "ground_state": {"method": "r²SCAN+rVV10", "program": "our DFT code", "energy_above_hull_meV_per_atom": 18, "magnetic_order": "ferromagnetic", "kind_of_order_is_decided_in_this_method": false}, "notes_on_the_results": {"notes": ["The basins leave out 4% of the cell, where the density is under 0.001 electrons per bohr³.", "The remaining notes are on the crystal's structure and ground state.", "The magnetic order is undecided, since the lowest states are too close to rank with confidence."]}, "run_times": {"this_property": ["Our DFT code, r²SCAN+rVV10 single point with Bader charges (11 atoms, 288 k-points, spin-polarised): 2.6 min on 16 vCPUs (Intel Xeon)."]}}